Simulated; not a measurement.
{"formula": "SrRuSi2", "space_group": "P2_1/m", "property": "relaxed structure and formation energy", "method": {"name": "r²SCAN", "program": "dft", "known_error": "On alloys and other crystals with few anions or none in our tests, it missed measured formation enthalpies by 0.05 eV per atom and volumes by 1.5% on average. Its competing phases and elements may have used one too. Put on one zero, their energies agreed within 0.13 meV per atom in nine of ten, but about one magnetic run in fifty ended in another state."}, "notes": ["A learned potential took the relaxation's first steps, and DFT finished it. No distortion of lower symmetry was looked for, except any that an order of spins or orbitals brings, so the crystal may be unstable against one.", "The hull is built from a list of measured and predicted phases of these elements, in the same method. Most of those were relaxed by a learned potential and then loosely by DFT, which in a few left the potential's cell as it was.", "In our tests the cohesive energies of 22 transition metals missed by 0.4 eV per atom on average, and a compound carries its elements' errors in proportion.", "The states at the Fermi level are averaged over about 0.1 eV.", "A label such as Si1 counts that element's sites, in the structure's order.", "The formation energy is relative to fcc Sr (ferromagnetic in r²SCAN, unlike the real metal; the moments lower that metal by about 8 meV per Sr atom), hcp Ru and diamond Si.", "Our list of phases has no other structure of this formula, so none was compared."], "values": {"formation_energy_eV_per_atom": -0.622, "energy_above_hull_meV_per_atom": 18, "cohesive_energy_eV_per_atom": 4.98, "band_gap_eV": 0.0, "states_at_fermi_level_per_eV_per_atom": 0.38, "unenhanced_sommerfeld_coefficient_mJ_per_K2_per_mol_of_atoms": 0.9, "density_g_per_cm3": 5.28, "volume_Å3_per_atom": 19.27, "magnetic_order": "none", "dimensions_of_bonding": 3, "is_polar": false, "nearest_neighbours_Å": {"Ru–Si": 2.36, "Sr–Si": 3.1}, "neighbours": {"Sr": "9 Si at 3.10 to 3.32 Å, 5 Ru (2 at 3.34, 1 at 3.46 and 2 at 3.58 Å) and 2 Sr at 3.82 Å [1 more Si at 3.84 Å]", "Ru": "5 Si at 2.36 to 2.51 Å, 2 Ru at 3.14 Å and 3 Sr (2 at 3.34 and 1 at 3.46 Å)", "Si1": "1 Ru at 2.45 Å, 2 Si at 2.52 Å and 6 Sr at 3.18 to 3.32 Å", "Si2": "4 Ru (2 at 2.36, 1 at 2.44 and 1 at 2.51 Å), 2 Si at 2.60 Å and 3 Sr (1 at 3.10 and 2 at 3.17 Å)"}, "lowest_mixture_of_other_formulas": [{"formula": "SrRu2Si2", "space_group": "Fddd", "share_of_atoms": 0.417, "formation_energy_eV_per_atom": -0.759, "structure_is_from": "Alexandria"}, {"formula": "SrSi", "space_group": "Cmcm", "share_of_atoms": 0.333, "formation_energy_eV_per_atom": -0.547, "structure_is_from": "the Materials Project"}, {"formula": "RuSi2", "space_group": "Cmce", "share_of_atoms": 0.25, "formation_energy_eV_per_atom": -0.566, "structure_is_from": "the Materials Project"}], "energy_above_that_mixture_meV_per_atom": 18}, "structure": {"cell": {"a": 4.632, "b": 4.045, "c": 8.441, "beta": 102.92}, "sites": [["Sr", "2e", 0.0818, 0.25, 0.1969], ["Ru", "2e", 0.3782, 0.25, 0.6113], ["Si", "2e", 0.4662, 0.25, 0.9082], ["Si", "2e", 0.8273, 0.25, 0.5066]], "relaxed_in": "r²SCAN", "before_relaxation": {"source": "a calculated one from the Open Quantum Materials Database", "space_group": "P2_1/m", "cell": {"a": 4.65, "b": 4.072, "c": 8.465, "beta": 102.83}, "sites": [["Sr", "2e", 0.0816, 0.25, 0.1964], ["Ru", "2e", 0.3782, 0.25, 0.6117], ["Si", "2e", 0.4653, 0.25, 0.9082], ["Si", "2e", 0.8287, 0.25, 0.5078]]}}, "notes_on_the_results": {"notes": ["The relaxed crystal is itself among the listed phases, one from OQMD.", "No lower state came from starting with parallel or opposed spins."]}, "run_times": {"relaxation_and_ground_state": ["The learned potential PET-MAD, first guess at the structure, which DFT may not use (8 atoms): 13 s on 4 vCPUs (Intel Xeon).", "r²SCAN single point, 6 runs (8 atoms): from 9 s (224 k-points, light settings) to 28 s (224 k-points, spin-polarised, light settings) on 4 vCPUs (AMD EPYC), summing to 94 s.", "r²SCAN single point, 5 runs: from 9 s (8 atoms, 540 k-points) to 15 s (16 atoms, 112 k-points, spin-polarised, light settings) on 16 vCPUs (AMD EPYC), summing to 58 s.", "r²SCAN relaxation (8 atoms, 240 k-points, 6 steps): 12 s on 16 vCPUs (AMD EPYC).", "r²SCAN single point with band energies (8 atoms, 280 k-points, bands at 378 k-points): 11 s on 16 vCPUs (AMD EPYC).", "Together these used 29 vCPU-minutes."]}}